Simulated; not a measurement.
{"material": "HfO2 with Mg on 3.12% of the cation sites and compensating vacancies on 1.56% of the O sites, as a (111) film at -2% biaxial strain", "wanted": "its permittivity, stiffness and piezoelectric constants", "series": ["Fluorite oxides with 1 Mg on cation sites and 1 anion vacancy, in a cell of 32 formula units, as a (111) film at -2% strain: the host changes", "HfO2 with 1 X on cation sites and 1 anion vacancy, in a cell of 32 formula units, as a (111) film at -2% strain: the element X changes", "HfO2 with 1 Mg on cation sites and 1 anion vacancy, in a cell of 32 formula units, as a (111) film: the strain changes", "HfO2 with n Mg on cation sites and n anion vacancies, in a cell of 32 formula units, as a (111) film at -2% strain: the number n changes"], "method": "Plane-wave PAW DFT in our DFT code, at 0 K, in a neutral periodic cell of 32 formula units, Hf31MgO63, with a smooth cutoff centred at 570 eV (510 in HSE06). Structures were searched with the learned potential PET-MAD, and relaxed on the forces of r²SCAN+rVV10. The cations are in one fixed quasi-random arrangement. Vacancies and guest anions are on the lowest sites that a search of each stress-free phase found. The search for the tetragonal phase leans against forms in which Hf and Zr lose their eighth bond, so such a form can lie lower. The film is a bulk cell with no surfaces, whose plane is held at this strain from the same composition's stress-free polar phase (positive is tensile). It can stretch and shear out of that plane. The other phases are clamped to that plane, each in the lowest of the orientations that fit it best. One that wasn't found may last in an orientation that fits less well. Values in r²SCAN, PBEsol and LDA are each relaxed again in that functional, on its own lattice. Gaps are between the last filled and the first empty level on four k-points that include Γ, after a search for lower electronic states, and HSE06's are on the r²SCAN+rVV10 structures. Optical permittivities and Born charges are by perturbation theory, on k-points that our DFT code refines. The ions' harmonic response, the stiffness and the Berry phases are by finite differences on the k-point (¼, ¼, ¼).", "definitions": "Permittivities are relative and at fixed strain, stiffnesses are at fixed field, and piezoelectric constants are the proper ones. All are those of one domain, with no part from moving walls, hopping defects or a change of phase. Axes 1, 2 and 3 are x, y and z, which lie along or near each cell's a, b and c. In the polar phase a is the long axis, and c points along the polarisation as counted from the fluorite structure. The tetragonal phase has a cell like the fluorite's, and its fourfold axis is that of its largest shift, which is usually a. d33f is along the normal of the film, with the plane across it clamped. A mean is a third of the trace. Stiffnesses are the slopes of the stress in the strained state, and C13 is that of σ3. The effective polar frequency is that at which one vibration with all the Born charges' strength would give the ions' part of the permittivity. The shifts are means along axis 3, for a field or a strain along it, and linearity is tested only there. Coordinations are Hoppe's effective ones.", "known_errors": ["Mean errors of r²SCAN+rVV10 against measurements at room temperature, with marks that were set beforehand: monoclinic and polar fluorites' static permittivity, 17% on 4 values (mark 25%); bulk yttria-stabilised zirconia's static permittivity, 21% on 4 values (mark 20%) and 44% on 1 change with doping, which misses; doped tetragonal and cubic films' static permittivity, 41% on 6 values (mark 25%), which misses; yttria-stabilised zirconia's optical permittivity, 9% on 1 value (mark 10%).", "For HfO2 and its alloys alone, the sizes were off by these amounts: static permittivity −31 to +145% (8 values).", "For ZrO2 and its alloys alone, the sizes were off by these amounts: static permittivity −11 to +27% (6 values); optical permittivity +9% (1 value).", "Laboratories differ by up to about half on these permittivities. Stiffnesses, piezoelectric constants, strained films and uncompensated vacancies weren't checked against measurements.", "Against denser k-meshes, in one or two doped cells, the semilocal permittivities, stiffnesses and e33 moved by 0.2% at most, and the shears' e by under 2%, but the one k-point splits tetragonal HfO2's two equal principal values by up to 6%.", "In 16 polar cells VASP, along our DFT code's patterns of shifts, differed on average by 2.9% in the ions' part of ε33, 3.7% in e33 and 0.6% in C33.", "In 3 doped hafnias, the standard deviation between two or three quasi-random arrangements was 0 to 2% in the monoclinic phase's mean static permittivity, 1 to 5% in the polar one's, 18 to 39% in the tetragonal one's and 7 to 43% in e33.", "In 5 doped zirconias, the standard deviation between two or three quasi-random arrangements was 0 to 1% in the monoclinic phase's mean static permittivity, 1 to 10% in the polar one's, 2 to 7% in the tetragonal one's and 3 to 32% in e33."], "doubts": ["Some of these results are doubtful; see the notes after them."], "phases": {"polar orthorhombic (Pca2₁)": {"mean_static_permittivity": {"r²SCAN+rVV10": 19.9, "r²SCAN": 20.4, "PBEsol": 21.1, "LDA": 20.1}, "static_permittivity_normal_to_the_film": {"r²SCAN+rVV10": 21.4, "r²SCAN": 22.1, "PBEsol": 22.8, "LDA": 21.5}, "static_permittivity_11_22_33": {"r²SCAN+rVV10": [17.6, 20.8, 21.1], "r²SCAN": [18.1, 21.5, 21.6], "PBEsol": [18.8, 22.5, 22.0], "LDA": [17.9, 21.5, 21.0]}, "mean_optical_permittivity": {"r²SCAN+rVV10": 4.67, "r²SCAN": 4.65, "PBEsol": 5.07, "LDA": 5.09}, "e33_C_per_m2": {"r²SCAN+rVV10": -1.61, "r²SCAN": -1.42, "PBEsol": -1.54, "LDA": -1.76}, "e31_C_per_m2": {"r²SCAN+rVV10": -1.1, "r²SCAN": -1.28, "PBEsol": -1.08, "LDA": -0.9}, "e32_C_per_m2": {"r²SCAN+rVV10": -1.46, "r²SCAN": -1.43, "PBEsol": -1.41, "LDA": -1.42}, "e15_C_per_m2": {"r²SCAN+rVV10": -0.15, "r²SCAN": -0.2, "PBEsol": -0.15, "LDA": -0.1}, "e24_C_per_m2": {"r²SCAN+rVV10": 0.65, "r²SCAN": 0.66, "PBEsol": 0.69, "LDA": 0.72}, "d33f_pm_per_V": {"r²SCAN+rVV10": -2.55, "r²SCAN": -2.85, "PBEsol": -2.62, "LDA": -2.24}, "C11_C22_C33_GPa": {"r²SCAN+rVV10": [440, 421, 408], "r²SCAN": [423, 420, 413], "PBEsol": [419, 401, 390], "LDA": [451, 420, 401]}, "C23_C13_C12_GPa": {"r²SCAN+rVV10": [143, 140, 180], "r²SCAN": [142, 133, 170], "PBEsol": [139, 137, 173], "LDA": [148, 153, 192]}, "C44_C55_C66_GPa": {"r²SCAN+rVV10": [95, 99, 138], "r²SCAN": [93, 94, 133], "PBEsol": [88, 92, 129], "LDA": [92, 100, 139]}, "gap_eV": {"r²SCAN+rVV10": 4.21, "r²SCAN": 4.3, "PBEsol": 3.8, "LDA": 3.74, "HSE06": 5.4}, "lattice_constants_A": {"r²SCAN+rVV10": [5.178, 4.987, 5.022], "r²SCAN": [5.194, 4.999, 5.037], "PBEsol": [5.177, 4.988, 5.021], "LDA": [5.131, 4.948, 4.976]}, "what_explains_them_in_r²SCAN+rVV10": {"angles_deg": [88.4, 88.6, 88.5], "volume_per_cation_site_A3": 32.39, "density_g_per_cm3": 10.519, "by_element": {"Mg": {"coordination": 5.6, "bond_A": 2.081, "bader_charge_e": 1.77, "mean_born_charge_e": 2.25, "shift_against_O_pm_per_MV_per_cm": 0.93, "shift_against_O_pm_per_percent_of_strain": -1.69}, "Hf": {"coordination": 6.7, "bond_A": 2.115, "bader_charge_e": 2.72, "mean_born_charge_e": 5.17, "shift_against_O_pm_per_MV_per_cm": 0.67, "shift_against_O_pm_per_percent_of_strain": -1.11}, "O": {"coordination": 3.4, "bond_A": 2.113, "bader_charge_e": -1.37, "mean_born_charge_e": -2.58}}, "mean_stress_in_the_plane_GPa": -8.1, "anions'_mean_polar_shift_A": 0.285, "vacancies'_and_guest_anions'_sites": [{"what": "anion vacancy", "bonded_sites": ["Hf", "Hf", "Mg"], "nearest_dopant_A": 2.0}], "effective_polar_frequency_per_cm": 322, "ions'_part_of_the_permittivity_33": {"linear": 16.6, "between fields of ±1 MV/cm": 16.6}, "with_the_ions_clamped": {"e33_C_per_m2": 0.58, "C33_GPa": 469}, "ions'_part_of_e33_C_per_m2": {"linear": -2.19, "between strains of ±0.5%": -2.19}}}, "tetragonal (P4₂/nmc)": {"orientation": "It has its fourfold axis at about 55° to the film's normal.", "mean_static_permittivity": {"r²SCAN+rVV10": 40.1, "r²SCAN": 38.3, "PBEsol": 37.5, "LDA": 28.7}, "static_permittivity_normal_to_the_film": {"r²SCAN+rVV10": 48.0, "r²SCAN": 34.9, "PBEsol": 39.8, "LDA": 29.8}, "static_permittivity's_principal_values": {"r²SCAN+rVV10": [18.3, 41.3, 60.9], "r²SCAN": [18.2, 41.9, 54.7], "PBEsol": [19.4, 44.5, 48.6], "LDA": [20.5, 32.0, 33.6]}, "mean_optical_permittivity": {"r²SCAN+rVV10": 4.67, "r²SCAN": 4.64, "PBEsol": 5.06, "LDA": 5.11}, "gap_eV": {"r²SCAN+rVV10": 4.85, "r²SCAN": 4.85, "PBEsol": 4.26, "LDA": 4.23, "HSE06": 6.02}, "lattice_constants_A": {"r²SCAN+rVV10": [5.15, 5.05, 5.053], "r²SCAN": [5.178, 5.065, 5.069], "PBEsol": [5.149, 5.052, 5.055], "LDA": [5.045, 5.021, 5.025]}, "share_of_Hf_and_Zr_with_eight_bonds_of_those_that_vacancies_allow": {"r²SCAN+rVV10": 0.48, "r²SCAN": 0.44, "PBEsol": 0.48, "LDA": 0.37}, "what_explains_them_in_r²SCAN+rVV10": {"angles_deg": [87.4, 88.5, 88.2], "volume_per_cation_site_A3": 32.8, "density_g_per_cm3": 10.388, "by_element": {"Mg": {"coordination": 4.9, "bond_A": 2.054, "bader_charge_e": 1.77, "mean_born_charge_e": 2.23, "shift_against_O_pm_per_MV_per_cm": 0.33}, "Hf": {"coordination": 6.6, "bond_A": 2.126, "bader_charge_e": 2.73, "mean_born_charge_e": 5.19, "shift_against_O_pm_per_MV_per_cm": 4.52}, "O": {"coordination": 3.4, "bond_A": 2.126, "bader_charge_e": -1.37, "mean_born_charge_e": -2.59}}, "mean_stress_in_the_plane_GPa": -2.7, "anions'_mean_tetragonal_shift_along_a_b_c_A": [0.27, 0.02, 0.01], "vacancies'_and_guest_anions'_sites": [{"what": "anion vacancy", "bonded_sites": ["Hf", "Hf", "Hf", "Mg"], "nearest_dopant_A": 2.1}], "effective_polar_frequency_per_cm": 208, "ions'_part_of_the_permittivity_33": {"linear": 43.5, "between fields of ±1 MV/cm": 102.9}}}, "monoclinic (P2₁/c)": {"orientation": "It has its long axis (when stress-free) at about 55° to the film's normal, its twofold axis at about 55° to the film's normal and the normal within its acute angle.", "mean_static_permittivity": {"r²SCAN+rVV10": 20.1, "r²SCAN": 20.3, "PBEsol": 20.7, "LDA": 20.0}, "static_permittivity_normal_to_the_film": {"r²SCAN+rVV10": 19.3, "r²SCAN": 19.5, "PBEsol": 20.0, "LDA": 19.5}, "static_permittivity's_principal_values": {"r²SCAN+rVV10": [14.7, 19.5, 26.0], "r²SCAN": [14.7, 19.8, 26.2], "PBEsol": [15.4, 20.2, 26.4], "LDA": [15.3, 19.4, 25.5]}, "mean_optical_permittivity": {"r²SCAN+rVV10": 4.51, "r²SCAN": 4.48, "PBEsol": 4.87, "LDA": 4.91}, "gap_eV": {"r²SCAN+rVV10": 4.47, "r²SCAN": 4.55, "PBEsol": 4.03, "LDA": 3.98, "HSE06": 5.65}, "lattice_constants_A": {"r²SCAN+rVV10": [5.016, 5.138, 5.331], "r²SCAN": [5.031, 5.151, 5.351], "PBEsol": [5.019, 5.138, 5.333], "LDA": [4.975, 5.096, 5.279]}, "what_explains_them_in_r²SCAN+rVV10": {"angles_deg": [83.6, 86.9, 88.7], "volume_per_cation_site_A3": 34.08, "density_g_per_cm3": 9.997, "by_element": {"Mg": {"coordination": 5.4, "bond_A": 2.084, "bader_charge_e": 1.76, "mean_born_charge_e": 2.25, "shift_against_O_pm_per_MV_per_cm": 0.64}, "Hf": {"coordination": 6.3, "bond_A": 2.108, "bader_charge_e": 2.72, "mean_born_charge_e": 5.13, "shift_against_O_pm_per_MV_per_cm": 0.44}, "O": {"coordination": 3.3, "bond_A": 2.111, "bader_charge_e": -1.37, "mean_born_charge_e": -2.56}}, "mean_stress_in_the_plane_GPa": -3.0, "vacancies'_and_guest_anions'_sites": [{"what": "anion vacancy", "bonded_sites": ["Hf", "Hf", "Mg"], "nearest_dopant_A": 2.1}], "effective_polar_frequency_per_cm": 311, "ions'_part_of_the_permittivity_33": {"linear": 11.1, "between fields of ±1 MV/cm": 11.1}}}}, "changes": {"from": "HfO2 with Mg on 3.12% of the cation sites and compensating vacancies on 1.56% of the O sites, as a (111) film at 0% biaxial strain", "the polar phase's static permittivity normal to the film": {"r²SCAN+rVV10": 0.4, "r²SCAN": 0.4, "PBEsol": 0.4, "LDA": 0.3, "methods_agree_on_the_sign": "yes"}, "the polar phase's e33, in C/m²": {"r²SCAN+rVV10": -0.34, "r²SCAN": -0.25, "PBEsol": -0.32, "LDA": -0.42, "methods_agree_on_the_sign": "yes"}, "the polar phase's d33 with its plane clamped, in pm/V": {"r²SCAN+rVV10": -0.99, "r²SCAN": -0.96, "PBEsol": -1.07, "LDA": -1.06, "methods_agree_on_the_sign": "yes"}, "the tetragonal phase's static permittivity normal to the film, with its fourfold axis at about 55° to the film's normal": {"r²SCAN+rVV10": 16.9, "r²SCAN": 1.3, "PBEsol": 6.1, "LDA": -1.3, "methods_agree_on_the_sign": "no", "note": "In at least one method the other case's tetragonal cell is far from its pure phase."}, "the monoclinic phase's static permittivity normal to the film, with its long axis (when stress-free) at about 55° to the film's normal, its twofold axis at about 55° to the film's normal and the normal within its acute angle": {"r²SCAN+rVV10": -1.0, "r²SCAN": -1.0, "PBEsol": -0.8, "LDA": -0.4, "methods_agree_on_the_sign": "yes", "note": "In at least one method the other case's monoclinic cell is far from its pure phase."}}, "r²SCAN+rVV10_structure_of_the_polar_phase": {"cell_A": [[10.355, 0.143, 0.135], [0.118, 9.973, 0.135], [0.118, 0.143, 10.041]], "fractional_positions": {"Mg": "0.9708 0.9689 0.9844", "Hf": "0.9832 0.9932 0.5017; 0.0152 0.7594 0.7532; 0.0149 0.7613 0.2501; 0.9859 0.4882 0.9987; 0.9831 0.4964 0.5040; 0.0148 0.2540 0.7499; 0.0130 0.2669 0.2694; 0.7673 0.9880 0.7495; 0.7720 0.9902 0.2433; 0.7335 0.7592 0.0024; 0.7332 0.7620 0.4996; 0.7665 0.4883 0.7520; 0.7656 0.4915 0.2481; 0.7371 0.2521 0.0018; 0.7314 0.2588 0.5004; 0.4818 0.9910 0.0009; 0.4824 0.9920 0.5001; 0.5166 0.7595 0.7513; 0.5169 0.7616 0.2532; 0.4902 0.4964 0.9977; 0.4847 0.4940 0.4983; 0.5193 0.2580 0.7498; 0.5184 0.2577 0.2511; 0.2609 0.9870 0.7545; 0.2614 0.9881 0.2511; 0.2286 0.7627 0.0024; 0.2321 0.7610 0.5010; 0.2654 0.4936 0.7466; 0.2671 0.4925 0.2457; 0.2510 0.2651 0.9901; 0.2361 0.2609 0.4997", "O": "0.8647 0.8462 0.8717; 0.8808 0.8508 0.6228; 0.8701 0.8575 0.3756; 0.8735 0.8392 0.1264; 0.9358 0.5823 0.8153; 0.8134 0.5892 0.5697; 0.9331 0.5876 0.3173; 0.8139 0.5808 0.0630; 0.8722 0.3485 0.8780; 0.8803 0.3524 0.6260; 0.8678 0.3579 0.3805; 0.8892 0.3474 0.1281; 0.9337 0.0822 0.8012; 0.8117 0.0861 0.5636; 0.9374 0.0895 0.3156; 0.8341 0.0896 0.0679; 0.6156 0.8951 0.8755; 0.6305 0.8961 0.6250; 0.6185 0.8970 0.3738; 0.6298 0.8985 0.1249; 0.6826 0.6585 0.8198; 0.5627 0.6636 0.5648; 0.6848 0.6613 0.3183; 0.5640 0.6624 0.0708; 0.6205 0.3926 0.8739; 0.6319 0.3967 0.6244; 0.6177 0.3953 0.3730; 0.6369 0.3928 0.1240; 0.6843 0.1587 0.8201; 0.5629 0.1613 0.5672; 0.6876 0.1621 0.3161; 0.5654 0.1580 0.0681; 0.3683 0.8539 0.8778; 0.3790 0.8533 0.6269; 0.3691 0.8544 0.3776; 0.3796 0.8532 0.1263; 0.4346 0.5879 0.8133; 0.3144 0.5881 0.5651; 0.4329 0.5873 0.3128; 0.3139 0.5848 0.0628; 0.3752 0.3588 0.8707; 0.3828 0.3530 0.6225; 0.3687 0.3551 0.3720; 0.3887 0.3549 0.1206; 0.4275 0.0924 0.8217; 0.3130 0.0894 0.5728; 0.4317 0.0881 0.3171; 0.3046 0.0892 0.0698; 0.1163 0.8905 0.8753; 0.1300 0.8974 0.6262; 0.1172 0.8952 0.3767; 0.1282 0.8973 0.1271; 0.1845 0.6609 0.8191; 0.0648 0.6622 0.5689; 0.1863 0.6626 0.3179; 0.0674 0.6513 0.0734; 0.1230 0.3942 0.8746; 0.1328 0.3947 0.6254; 0.1188 0.4015 0.3753; 0.1328 0.3661 0.1232; 0.1775 0.1566 0.8335; 0.0633 0.1656 0.5619; 0.1828 0.1621 0.3173"}}, "notes_on_the_results": {"doubts": ["In every method the tetragonal cell has distorted with the cell's own period, and only 37 to 48% of the Hf and Zr that could have eight bonds keep them. That can halve its permittivity.", "The tetragonal phase's ions don't respond linearly to fields of ±1 MV/cm in r²SCAN+rVV10, so its linear values may hold only for much smaller ones.", "In every method the monoclinic cell lies 29 to 34% of the way from the pure phase to the tetragonal phase, so its permittivity can be far from an undistorted one's."]}, "run_times": ["one phase's search with PET-MAD, and its r²SCAN+rVV10 relaxations in our DFT code, 3 runs (95 atoms): 520 to 894 s each on 4 vCPUs (AMD EPYC).", "one phase's search with PET-MAD, and its r²SCAN+rVV10 relaxations in our DFT code, 3 runs (95 atoms): 533 to 1,106 s each on 8 vCPUs (AMD EPYC).", "one phase's r²SCAN+rVV10 relaxations in our DFT code as a clamped film, with starts and steps from PET-MAD, 3 runs (95 atoms): 189 to 821 s each on 8 vCPUs (Intel Xeon).", "r²SCAN+rVV10 relaxations and responses to fields and strains, for 3 phases, in our DFT code (95 atoms): 5,495 s on 16 vCPUs (Intel Xeon).", "the phases relaxed again in r²SCAN, in our DFT code, with steps from PET-MAD (95 atoms): 317 s on 8 vCPUs (Intel Xeon).", "r²SCAN relaxations and responses to fields and strains, for 3 phases, in our DFT code (95 atoms): 2,079 s on 16 vCPUs (AMD EPYC).", "the phases relaxed again in PBEsol, in our DFT code, with steps from PET-MAD (95 atoms): 147 s on 8 vCPUs (AMD EPYC).", "PBEsol relaxations and responses to fields and strains, for 3 phases, in our DFT code (95 atoms): 1,390 s on 16 vCPUs (AMD EPYC).", "the phases relaxed again in LDA, in our DFT code, with steps from PET-MAD (95 atoms): 635 s on 8 vCPUs (Intel Xeon).", "LDA relaxations and responses to fields and strains, for 3 phases, in our DFT code (95 atoms): 2,889 s on 16 vCPUs (Intel Xeon).", "HSE06 single points in our DFT code, with a search for lower electronic states (95 atoms): 957 s on 16 vCPUs (AMD EPYC)."]}